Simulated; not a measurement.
{"formula": "MnFeRu2", "space_group": "P4/mmm", "property": "altermagnetism and spin splitting", "method": {"name": "r²SCAN", "program": "dft", "known_error": "Its classing of a given order agreed with a second analysis for all 137 antiferromagnets in our tests, so it is as sure as the calculated order and structure."}, "notes": ["These values belong to the calculated collinear order, which may well not be the real one, and another order would have others.", "The remaining notes are on the crystal's structure and ground state.", "r²SCAN puts the magnetic metals Cr, Fe and Co too low in energy beside many of their compounds, so one that has been made can seem unstable, most of all where that element is among its competing phases.", "r²SCAN can give a metal moments that are too large, or that the real one lacks, and can choose the wrong order."], "caution": "The crystal's structure or ground state is in some doubt; see the notes after the results.", "structure": {"cell": {"a": 4.197, "c": 3.003}, "sites": [["Mn", "1a", 0, 0, 0], ["Fe", "1c", 0.5, 0.5, 0], ["Ru", "2e", 0, 0.5, 0.5]], "relaxed_in": "r²SCAN", "starting_structure": "a calculated one from the Alexandria database"}, "values": {"is_altermagnet": false, "largest_spin_moment_within_a_sphere_μB": 3.44}, "ground_state": {"method": "r²SCAN", "program": "dft", "energy_above_hull_meV_per_atom": 39, "magnetic_order": "antiferromagnetic"}, "notes_on_the_results": {"notes": ["In the calculated order, spins are opposed in half of the Fe–Mn pairs at 2.97 Å and in none of the Fe–Fe pairs at 3.00 Å. The real crystal's pattern can be another.", "It isn't an altermagnet, since a translation takes one spin's atoms to the other's, which makes the two spins' bands the same at every k-point. None of the orders that were searched is one.", "The remaining notes are on the crystal's structure and ground state.", "The crystal's relaxation moved far from the starting structure."]}}